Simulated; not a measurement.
{"formula": "Hf4Ir5Zn", "space_group": "P4/mmm", "property": "orbital make-up of the electronic states", "method": {"name": "r²SCAN, with Löwdin's projections of the states", "program": "our DFT code", "known_error": "In our tests on 61 crystals, our DFT code and VASP agreed within 0.05 eV on a centre and 1 point on a share nine times in ten, but another choice of orbitals often changes a share by 10 to 60% of itself, and typically moves a centre by 0.1 eV, or by 0.3 for an early metal's d and 0.7 for a metal's p."}, "notes": ["Our DFT code projects the states on free atoms' orbitals, made orthogonal by Löwdin's method, and our own script averages over energy, so counts and shares are approximate.", "A shell's centre is the mean energy of the middle 80% of its filled states, over all its element's atoms, and its marks are the means around their 10% and 90% points. Its count includes its share of the bonds, so a formally empty shell has one too.", "In our tests against measurement (in arXiv:1505.05245 and arXiv:2007.11150), r²SCAN put the d states of Zn and Cd 1.6 to 3.2 eV too high.", "Energies are from the Fermi level, and states are counted down to −12 eV, or −17 for Hf 5d and Zn 3d. A shell may have gaps between its marks, so its centre is a mean and needn't be a level. Weight in a distant band can pull a mark far out, and the centre too.", "Densities of states are of both spins, and are converged to about 5%, except beside narrow peaks and in dips. Those at the Fermi level are averaged over about 0.1 eV, so beside a steep edge they take in its tail.", "The rest of the states lies in shells that aren't named, such as most elements' outer s, or in no orbital, as between the atoms. Most metals' empty p shells aren't projected on, so their neighbours' counts and shares take in part of that weight.", "These states are calculated without spin–orbit coupling, which would split Hf 5d and Ir 5d."], "structure": {"cell": {"a": 3.325, "c": 15.111}, "sites": [["Hf", "2g", 0, 0, 0.1039], ["Hf", "2g", 0, 0, 0.3137], ["Ir", "1c", 0.5, 0.5, 0], ["Ir", "2h", 0.5, 0.5, 0.2046], ["Ir", "2h", 0.5, 0.5, 0.4073], ["Zn", "1b", 0, 0, 0.5]], "relaxed_in": "r²SCAN", "starting_structure": "a calculated one from the Alexandria database"}, "values": {"filled_shells": {"Hf 5d": {"electrons_per_atom": 3.0, "centre_eV": -3.79, "lower_mark_eV": -6.0, "upper_mark_eV": -1.3}, "Ir 5d": {"electrons_per_atom": 8.0, "centre_eV": -3.48, "lower_mark_eV": -5.4, "upper_mark_eV": -1.5}, "Zn 3d": {"electrons_per_atom": 10.0, "centre_eV": -7.73, "lower_mark_eV": -7.9, "upper_mark_eV": -6.9}}, "states_at_the_fermi_level_per_eV_per_atom": 0.52, "mean_states_per_eV_per_atom_in_ranges_from_the_fermi_level": {"−1.5 to 0 eV": 0.36, "−0.3 to 0 eV": 0.54, "0 to 0.3 eV": 0.56, "0 to 1.5 eV": 0.78}, "shares_at_the_fermi_level_percent": {"Ir 5d": 46, "Hf 5d": 34, "the rest": 19}, "states_at_the_fermi_level_per_eV_per_atom_of_its_element": {"Hf 5d": 0.44, "Ir 5d": 0.48, "Zn 3d": 0.007}}, "ground_state": {"method": "r²SCAN", "program": "our DFT code", "energy_above_hull_meV_per_atom": 66, "magnetic_order": "none"}, "notes_on_the_results": {"notes": ["Within 1.5 eV of the Fermi level the density of states, per eV and atom and averaged over about 0.1 eV, is highest (0.94) at +1.05 eV. Within 1.5 eV of the Fermi level it is lowest (0.20) at −0.95 eV."]}, "run_times": {"this_property": ["Our DFT code, r²SCAN single point with density of states (10 atoms, 363 k-points, 2,000-point k-mesh for the density of states): 37 s on 16 vCPUs (Intel Xeon)."]}}